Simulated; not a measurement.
{"reaction": "AlCl(NH2)2 → AlCl(NH2) + NH2", "what": "Loss of NH2 from diamidochloroaluminium as a radical, in the gas", "ligands": {"NH2": "amido"}, "about": "Each species is calculated as one uncharged molecule in vacuum, in its lowest form found, whatever its form in a real solid, liquid or vapour. Molecules are chosen to fill series, and some have never been made.", "series": ["Loss of NH2 from MCl(NH2)2 as a radical, in the gas", "Loss of X from AlClX2 as a radical, in the gas", "Loss of NH2 from Al(NH2)2Z as a radical, in the gas", "Loss of NH2 from Al(NH2)ₙCl₃₋ₙ as a radical, in the gas"], "method": {"program": "The DFT code, in Gaussian basis sets, with all electrons and scalar relativity (X2C).", "structures": "Shapes, conformers and spins were searched with the learned potential OrbMol-v2. The lowest few of each spin were then relaxed in PBE0-D3(BJ), which also gave the harmonic vibrations. That used x2c-TZVPPall on C and H, and the energies' basis on other atoms.", "energies": "Single points on those structures, each with a search for lower electronic states, in x2c-TZVPPall (quadruple zeta from K on) with added diffuse functions, and with no counterpoise correction. Open shells are unrestricted, and so is a singlet where that lowers it. Each species has the spin that is lowest in ωB97M-V, which is the main method. ωB97M(2) is a double hybrid.", "CCSD(T)": "On restricted Hartree–Fock orbitals, in x2c-TZVPPall, plus MP2's change on going to x2c-QZVPPall with added diffuse functions. Hf to Hg instead have cc-pwCVTZ-PP and cc-pwCVQZ-PP, with core potentials. The valence is correlated, with any shells just under it, and the rest is frozen. It isn't extrapolated to a complete basis.", "thermal_terms": "An ideal gas at 1 bar, of rigid rotors with PBE0-D3(BJ)'s unscaled harmonic vibrations. The entropy of modes under about 100 cm⁻¹ is damped by Grimme's formula. Only one conformer counts, so entropies and free energies of floppy molecules are rough. All the methods share these terms, and the spin–orbit shift.", "charges_and_bond_orders": "Intrinsic charges and spin populations come from the DFT code's own form of intrinsic atomic orbitals, and bond orders are Wiberg–Mayer indices in similar orbitals.", "spin_orbit_coupling": "Only degenerate radicals' first-order lowering is counted, from their PBE0 orbitals, or for a free atom from the DFT code's built-in PBE atom."}, "check_against_measurements": "This reaction counts as unchecked, as the check had too few cases like it. On 36 measured main-group bond enthalpies (nearly all to H, halogens or alkyls, and none of them to Ga or In), ωB97M-V is off by a mean of 10 kJ/mol (3.1%), and passes the marks that were set beforehand.", "check_of_the_search": "Of 139 random reactions that were searched again, with 2.5 times the effort and other random starts, 0 of 263 species and 2 of 32 saddles came out over 4 kJ/mol lower. The largest fall in a barrier was 41 kJ/mol (13%). The reaction enthalpies moved by a mean of 0.1 kJ/mol (0.04%). That leaves out 1 whose repeat hadn't ended.", "products_less_reactants": {"enthalpy_at_298_K_kJ_per_mol": {"ωB97M-V": 456.7, "PBE0-D3(BJ)": 428.1, "r²SCAN-D4": 422.7, "ωB97M(2)": 449.9, "CCSD(T)": 447.0}, "agreement": "The 5 values agree on its sign. They span 34 kJ/mol, or 7% of ωB97M-V's.", "its_parts_kJ_per_mol": {"ωB97M-V electronic energy": 471.1, "spin–orbit shift": 0.0, "PBE0-D3(BJ) zero-point energy": -18.7, "heating to 298 K": 4.4}, "PBE0-D3(BJ)_entropy_at_298_K_J_per_mol_K": 164, "ωB97M-V_Gibbs_energy_at_1_bar_kJ_per_mol": {"298 K": 408, "500 K": 375, "700 K": 343}, "D3(BJ)_dispersion's_part_of_PBE0's_value_kJ_per_mol": 3.9}, "the_broken_bond_in_PBE0-D3(BJ)": {"ligand": "NH2", "distances_Å": {"Al–N": 1.757}, "bond_order": 0.9, "relaxed_force_constant_N_per_m": 410, "ligand's_intrinsic_charge_e": -0.41, "ligand's_Bader_charge_e": -0.8, "electronic_energy_to_part_the_unrelaxed_fragments_kJ_per_mol": 446, "their_relaxation_afterwards_kJ_per_mol": {"the rest": 0, "the ligand": -4}}, "ceilings_on_the_rate": {"method": "A rough ceiling, as no path was searched: the equilibrium constant, times the rate at which the two products would rejoin if every collision of hard spheres 5 Å across did so, and at most kT/h. A barrier to rejoining, a change of spin or the need to line up makes the real rate lower, perhaps by powers of ten. It's the forward rate alone, in the high-pressure limit, so a small molecule at a reactor's pressure can be far slower, and a surface far faster. The rates aren't checked against measurements, and an error of 10 kJ/mol changes one 8-fold at 300 °C. The methods share their entropies, whose error can be tenfold too, and isn't in the spread.", "200 °C": {"log10_of_the_rate_per_s": {"ωB97M-V": -31.9, "PBE0-D3(BJ)": -28.7, "r²SCAN-D4": -28.1, "ωB97M(2)": -31.1, "CCSD(T)": -30.8}, "spread_across_methods_in_powers_of_ten": 3.8, "in_ωB97M-V": {"set_by": "the products' parting", "ΔH_kJ_per_mol": 456, "log10_of_the_prefactor_of_exp(−ΔH/RT)_per_s": 18.5}}, "300 °C": {"log10_of_the_rate_per_s": {"ωB97M-V": -23.1, "PBE0-D3(BJ)": -20.5, "r²SCAN-D4": -20.0, "ωB97M(2)": -22.5, "CCSD(T)": -22.2}, "spread_across_methods_in_powers_of_ten": 3.1, "in_ωB97M-V": {"set_by": "the products' parting", "ΔH_kJ_per_mol": 455, "log10_of_the_prefactor_of_exp(−ΔH/RT)_per_s": 18.3}}, "400 °C": {"log10_of_the_rate_per_s": {"ωB97M-V": -17.0, "PBE0-D3(BJ)": -14.8, "r²SCAN-D4": -14.4, "ωB97M(2)": -16.5, "CCSD(T)": -16.2}, "spread_across_methods_in_powers_of_ten": 2.6, "in_ωB97M-V": {"set_by": "the products' parting", "ΔH_kJ_per_mol": 454, "log10_of_the_prefactor_of_exp(−ΔH/RT)_per_s": 18.2}}}, "species": [{"species": "AlCl(NH2)2", "name": "diamidochloroaluminium", "formula": "H4AlClN2", "spin": "singlet", "starts_relaxed": {"by the learned potential": 32, "by DFT, until clearly higher": 3}, "in_PBE0-D3(BJ)": {"bonds_to_the_centre": [{"ligand": "Cl", "count": 1, "distances_Å": {"Al–Cl": 2.097}, "bond_order": 0.92, "relaxed_force_constant_N_per_m": 254, "ligand's_intrinsic_charge_e": -0.4}, {"ligand": "NH2", "count": 2, "distances_Å": {"Al–N": 1.757}, "bond_order": 0.9, "relaxed_force_constant_N_per_m": 410, "ligand's_intrinsic_charge_e": -0.41}], "angles_degrees": {"Cl–Al–N": [118], "N–Al–N": [123]}, "centre's_charge_e": {"intrinsic": 1.22, "Bader": 2.44}, "dipole_moment_D": 2.42, "highest_filled_level_eV": -7.34, "orbital_gap_eV": 6.61, "zero_point_energy_kJ_per_mol": 139.0, "entropy_at_298_K_J_per_mol_K": 327, "strongest_harmonic_infrared_bands_[cm⁻¹,km/mol]": [[349, 224], [377, 64], [805, 223], [905, 163], [1558, 87]], "atoms_Å": "Al 0.000 0.000 0.000; Cl -0.340 -1.831 -0.963; N 1.484 0.870 -0.359; H 1.759 1.753 0.036; H 2.183 0.540 -1.002; N -1.213 0.589 1.126; H -1.166 1.447 1.647; H -2.065 0.098 1.338"}}, {"species": "AlCl(NH2)", "name": "amidochloroaluminium", "formula": "H2AlClN", "spin": "doublet", "⟨S²⟩_in_ωB97M-V": 0.751, "starts_relaxed": {"by the learned potential": 24, "by DFT, until clearly higher": 3}, "in_PBE0-D3(BJ)": {"bonds_to_the_centre": [{"ligand": "Cl", "count": 1, "distances_Å": {"Al–Cl": 2.115}, "bond_order": 0.97, "relaxed_force_constant_N_per_m": 230, "ligand's_intrinsic_charge_e": -0.39}, {"ligand": "NH2", "count": 1, "distances_Å": {"Al–N": 1.764}, "bond_order": 1.0, "relaxed_force_constant_N_per_m": 388, "ligand's_intrinsic_charge_e": -0.39}], "angles_degrees": {"Cl–Al–N": [117]}, "centre's_charge_e": {"intrinsic": 0.78, "Bader": 1.64}, "centre's_intrinsic_spin_population": 0.87, "dipole_moment_D": 2.25, "highest_filled_level_eV": -6.18, "orbital_gap_eV": 3.49, "zero_point_energy_kJ_per_mol": 69.8, "entropy_at_298_K_J_per_mol_K": 296, "strongest_harmonic_infrared_bands_[cm⁻¹,km/mol]": [[328, 60], [370, 95], [482, 56], [657, 62], [818, 104]], "atoms_Å": "Al 0.000 0.000 0.000; Cl -0.831 -1.210 -1.523; N -1.123 0.653 1.195; H -2.117 0.483 1.190; H -0.865 1.241 1.969"}}, {"species": "NH2", "name": "aminyl radical", "formula": "H2N", "smiles": "[NH2]", "spin": "doublet", "⟨S²⟩_in_ωB97M-V": 0.753}], "run_times": ["search over shapes, conformers and spins, with the learned potential OrbMol-v2, 3 runs (3 to 8 atoms): 13 to 27 s each on 4 vCPUs (AMD EPYC, Intel Xeon).", "PBE0-D3(BJ) relaxations and vibrations, in the DFT code, 3 runs (3 to 8 atoms): 11 to 132 s each on 4 vCPUs (AMD EPYC).", "single points in four functionals, with PBE0's charges and bond orders, in the DFT code, 3 runs (3 to 8 atoms): 13 to 41 s each on 4 vCPUs (AMD EPYC).", "CCSD(T) in a triple-zeta basis, and MP2 in a quadruple-zeta one, in the DFT code (8 atoms): 19 s on 8 vCPUs (AMD EPYC).", "CCSD(T) in a triple-zeta basis, and MP2 in a quadruple-zeta one, in the DFT code, 2 runs (3 to 5 atoms): 6 to 19 s each on 4 vCPUs (AMD EPYC).", "PBE0-D3(BJ) single points of the two unrelaxed fragments, in the DFT code (5 atoms): 6 s on 4 vCPUs (AMD EPYC)."]}